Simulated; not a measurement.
{"material": "amorphous H₃₄Si₃₄N₃₂ at 2.326 g/cm³", "family": "covalent amorphous films", "design": {"base": "Si", "second": "H", "second_percent": 34, "third": "N", "third_percent": 32, "fourth": null, "fourth_percent": 0, "packing": 92}, "nominal_atomic_percent": {"H": 34.0, "N": 32.0, "Si": 34.0}, "method": "One cell of this glass, which learned potentials quenched from the melt and DFT then relaxed. One cell's values scatter about the glass's. Springs hindered gas molecules from forming while it was hot, and where there is Si they also hinder any O from bonding to C or H. The density is an input. So fast a quench leaves far more dangling bonds than a real film has, and the composition may really crystallise or unmix. VASP then calculated the cells in r²SCAN+rVV10 at one k-point, without spin. A cell counts as relaxed if no force is over 0.15 eV/Å. A learned potential proposes how the ions follow a strain or a field, and directions in which it slides are pinned. That can leave one cell's modulus a fifth too high. The moduli are Voigt's averages, an upper bound. Neighbours are counted within 0.4 Å of the sum of their covalent radii but not across four-membered rings, and their means are over the atoms other than hydrogen. The mean bond length averages each kind of bond's median, and leaves out bonds to hydrogen. The formation energy is from the elements' crystals and molecules, whose runs had their own cutoff and k-meshes, with no correction. The electrons' responses are plain r²SCAN's. The spectrum is of independent electrons on a finer mesh, with the empty bands raised by HSE06's shift. The index is at 633 nm, from ε∞ in a finite field, with that spectrum's dispersion. A defect's absorption can pull a cell's index below √ε∞.", "check_against_measurements": {"summary": "Against measurements on deposited films, at their measured densities, this method's mean error, and its root-mean-square error in a change, were: Young's modulus 15% high and 31% (9 cases, and 4 with no value); index 31% high and 76% (10 cases, and 7 with no value); dielectric constant κ 4% low and 23% (13 cases, and 1 with no value). Over amorphous materials of all sorts, they were 1% high and 2% for 50 bond lengths, and 1% high and 13% for 53 coordination numbers. The index did no better than predicting no change. No formation energy or thermal conductivity was compared.", "properties": {"Young's modulus": {"bar": "missed, with an error in a change of 31%, against a bar of 22% and 143% for predicting no change", "least_change_taken_as_resolved": "37%"}, "dielectric constant κ": {"bar": "missed, with an error in a change of 23%, against a bar of 15% and 40% for predicting no change", "least_change_taken_as_resolved": "27%"}, "mean bond length": {"bar": "missed, with an error in a change of 2.7% among films, against a bar of 2% and 22% for predicting no change", "least_change_taken_as_resolved": "4%"}, "mean coordination number": {"bar": "missed, with an error in a change of 13% (15% among films), against a bar of 10% and 69% for predicting no change", "least_change_taken_as_resolved": "17%"}}, "failed": {"refractive index": "an error in a change of 76%, against a bar of 3.5% and 18% for predicting no change"}}, "atoms_in_the_cell": {"H": 44, "N": 42, "Si": 44}, "density_g_per_cm3": 2.326, "youngs_modulus_gpa": 115.63, "mean_coordination": 3.558, "mean_bond_length_angstrom": 1.757, "formation_energy_ev_per_atom": -0.616, "pressure_gpa": 3.188, "static_dielectric_constant": 6.297, "refractive_index": 1.967, "bulk_modulus_gpa": 79.814, "shear_modulus_gpa": 45.938, "electronic_dielectric_constant": 3.731, "hse06_gap_between_levels_at_gamma_ev": 3.033, "failures": [], "structure_from_the_learned_potential": {"cubic_cell_side_angstrom": 11.008, "positions_angstrom": {"H": [[4.61, 9.75, 2.289], [0.45, 8.058, 8.112], [0.412, 1.393, 1.447], [2.104, 7.194, 4.273], [0.409, 7.701, 5.729], [5.025, 1.24, 1.093], [2.496, 7.789, 6.791], [5.967, 4.996, 4.127], [6.927, 1.946, 5.591], [6.549, 9.687, 1.416], [3.685, 5.456, 3.729], [8.709, 1.305, 9.218], [4.231, 5.779, 1.284], [4.603, 6.334, 10.458], [8.216, 8.288, 4.694], [10.147, 10.725, 10.793], [2.5, 2.446, 1.78], [9.415, 10.364, 4.203], [4.807, 5.199, 6.732], [2.43, 5.561, 0.483], [4.954, 7.936, 0.972], [1.708, 7.22, 10.339], [7.822, 5.667, 7.087], [9.494, 6.842, 5.61], [6.551, 7.73, 3.081], [2.536, 5.074, 6.162], [0.521, 7.522, 1.201], [8.061, 9.527, 2.7], [10.896, 8.533, 3.693], [1.971, 4.89, 4.367], [8.156, 5.193, 4.548], [9.686, 1.523, 0.436], [3.018, 8.795, 0.589], [7.835, 10.565, 9.174], [7.24, 0.42, 0.267], [9.351, 0.992, 2.565], [9.589, 9.001, 6.114], [0.902, 6.226, 7.483], [6.723, 7.47, 6.006], [9.94, 5.285, 7.876], [4.146, 7.599, 3.064], [10.379, 10.088, 1.968], [4.268, 7.177, 5.415], [2.565, 0.876, 10.854]], "N": [[6.102, 9.891, 4.52], [6.727, 5.006, 1.209], [8.368, 5.91, 9.655], [9.341, 6.096, 1.108], [4.033, 2.896, 7.959], [4.285, 3.272, 5.102], [3.605, 8.212, 9.06], [6.871, 3.936, 8.558], [8.741, 2.772, 6.759], [4.666, 3.52, 2.319], [7.277, 7.674, 10.944], [2.466, 1.15, 5.441], [5.846, 6.687, 8.325], [6.961, 2.198, 2.585], [5.608, 9.767, 10.103], [0.852, 3.665, 7.637], [9.94, 8.247, 10.186], [4.855, 3.779, 10.485], [0.481, 4.086, 1.359], [10.53, 4.396, 5.564], [0.677, 2.764, 3.695], [1.28, 10.042, 6.603], [10.625, 5.597, 3.45], [2.004, 3.412, 10.116], [7.851, 10.894, 6.462], [0.19, 5.751, 10.196], [1.026, 1.153, 8.73], [5.953, 1.412, 9.156], [3.144, 5.373, 8.65], [10.856, 1.474, 6.154], [4.53, 0.958, 3.6], [8.024, 8.408, 8.084], [3.348, 9.523, 4.55], [5.531, 9.377, 7.305], [1.359, 9.76, 9.876], [3.612, 0.002, 8.622], [5.048, 0.864, 6.382], [0.889, 10.928, 3.98], [10.103, 10.366, 8.207], [8.972, 3.573, 2.389], [10.173, 3.317, 9.635], [7.599, 2.907, 10.909]], "Si": [[2.197, 0.234, 9.591], [4.567, 9.581, 8.737], [7.774, 6.112, 0.437], [0.334, 0.269, 7.382], [10.075, 4.829, 2.048], [6.271, 2.974, 9.83], [1.845, 5.118, 7.449], [0.616, 4.409, 4.239], [10.474, 3.136, 6.661], [8.575, 2.039, 3.266], [6.718, 0.068, 9.955], [4.616, 1.266, 8.03], [10.574, 7.009, 0.221], [7.522, 3.454, 1.522], [8.34, 1.423, 5.647], [3.526, 3.83, 9.358], [6.143, 10.533, 6.139], [4.261, 6.629, 9.073], [8.401, 7.794, 9.625], [1.32, 4.727, 0.03], [1.126, 8.329, 6.847], [9.056, 2.194, 10.317], [4.643, 10.252, 3.652], [7.149, 5.57, 8.406], [0.774, 2.797, 9.086], [7.268, 8.853, 3.737], [10.599, 9.954, 3.422], [10.637, 9.803, 9.78], [9.542, 5.612, 4.828], [6.489, 7.969, 7.36], [5.024, 4.594, 1.017], [0.913, 1.458, 4.739], [5.289, 1.889, 2.387], [7.156, 3.321, 6.977], [2.402, 8.472, 10.292], [4.656, 4.365, 3.826], [4.867, 3.745, 6.626], [8.893, 9.684, 7.206], [1.064, 2.58, 2.006], [9.935, 5.005, 9.31], [3.445, 7.787, 4.35], [6.029, 8.757, 0.42], [2.094, 10.475, 5.152], [4.055, 1.584, 5.115]]}}, "structure_relaxed_by_dft": {"cubic_cell_side_angstrom": 11.008, "positions_angstrom": {"H": [[4.649, 9.744, 2.283], [0.443, 8.025, 8.132], [0.346, 1.352, 1.463], [2.14, 7.18, 4.27], [0.364, 7.678, 5.753], [4.865, 1.303, 1.112], [2.48, 7.767, 6.796], [5.964, 5.015, 4.19], [6.835, 1.885, 5.324], [6.542, 9.579, 1.415], [3.666, 5.462, 3.814], [8.712, 1.331, 9.082], [4.249, 5.804, 1.261], [4.651, 6.271, 10.403], [8.305, 8.372, 4.686], [10.211, 10.742, 10.834], [2.486, 2.395, 1.717], [9.424, 10.34, 4.194], [4.787, 5.126, 6.749], [2.443, 5.566, 0.47], [4.918, 7.841, 0.955], [1.685, 7.206, 10.337], [7.958, 6.626, 7.303], [9.46, 6.829, 5.536], [6.604, 7.702, 3.143], [2.562, 5.079, 6.116], [0.519, 7.454, 1.229], [8.009, 9.584, 2.673], [10.906, 8.493, 3.728], [1.982, 4.902, 4.306], [8.124, 5.151, 4.424], [9.741, 1.505, 0.307], [3.024, 8.774, 0.592], [7.945, 10.664, 9.802], [6.765, 0.515, 0.597], [9.256, 0.909, 2.481], [9.535, 8.998, 6.186], [0.939, 6.223, 7.464], [6.833, 7.689, 5.941], [10.002, 5.364, 7.799], [4.235, 7.574, 3.124], [10.386, 10.034, 1.972], [4.278, 7.154, 5.487], [2.566, 0.885, 10.874]], "N": [[6.106, 9.892, 4.528], [6.728, 4.942, 1.138], [8.407, 5.913, 9.576], [9.324, 6.028, 1.062], [4.06, 2.857, 7.978], [4.311, 3.254, 5.146], [3.61, 8.175, 9.054], [6.755, 4.009, 8.62], [8.714, 2.734, 6.734], [4.632, 3.552, 2.373], [7.266, 7.609, 10.926], [2.477, 1.129, 5.423], [5.84, 6.695, 8.238], [6.916, 2.199, 2.558], [5.57, 9.727, 10.148], [0.858, 3.662, 7.583], [9.947, 8.254, 10.217], [4.807, 3.707, 10.54], [0.482, 4.048, 1.329], [10.523, 4.391, 5.529], [0.702, 2.751, 3.679], [1.285, 10.019, 6.602], [10.601, 5.55, 3.411], [1.994, 3.411, 10.089], [7.832, 10.927, 6.467], [0.198, 5.741, 10.184], [1.067, 1.156, 8.715], [5.946, 1.363, 9.212], [3.155, 5.337, 8.633], [10.889, 1.472, 6.158], [4.528, 0.947, 3.622], [7.969, 8.653, 8.238], [3.36, 9.502, 4.552], [5.548, 9.366, 7.319], [1.382, 9.746, 9.865], [3.624, 10.977, 8.644], [5.042, 0.842, 6.404], [0.894, 10.91, 3.98], [10.137, 10.399, 8.231], [8.983, 3.493, 2.337], [10.172, 3.33, 9.54], [7.607, 2.816, 10.874]], "Si": [[2.216, 0.23, 9.602], [4.586, 9.541, 8.738], [7.774, 6.029, 0.327], [0.361, 0.273, 7.375], [10.061, 4.777, 2.014], [6.246, 2.967, 9.814], [1.872, 5.096, 7.408], [0.622, 4.409, 4.215], [10.434, 3.125, 6.622], [8.541, 1.976, 3.222], [6.599, 0.102, 10.213], [4.643, 1.237, 8.059], [10.566, 6.983, 0.218], [7.526, 3.407, 1.469], [8.224, 1.458, 5.638], [3.54, 3.798, 9.356], [6.132, 10.522, 6.164], [4.3, 6.593, 9.017], [8.402, 7.808, 9.631], [1.333, 4.718, 0.013], [1.109, 8.31, 6.859], [9.065, 2.182, 10.211], [4.656, 10.249, 3.654], [7.219, 5.6, 8.145], [0.789, 2.805, 9.039], [7.294, 8.874, 3.753], [10.615, 9.918, 3.431], [10.655, 9.807, 9.807], [9.497, 5.571, 4.781], [6.59, 7.964, 7.363], [5.002, 4.575, 1.027], [0.92, 1.449, 4.737], [5.23, 1.913, 2.403], [7.29, 3.727, 6.932], [2.417, 8.445, 10.287], [4.655, 4.373, 3.896], [5.011, 3.683, 6.672], [8.877, 9.762, 7.265], [1.048, 2.541, 1.98], [9.961, 5.035, 9.23], [3.49, 7.76, 4.389], [6.005, 8.662, 0.413], [2.109, 10.46, 5.154], [4.07, 1.583, 5.146]]}}, "run_times": ["melt and quenches on learned NEPs in LAMMPS, and an anneal on PET-MAD-S 1.6, 6 runs (130 to 131 atoms): 3,680 to 7,688 s each on 4 vCPUs (AMD EPYC, Intel Xeon).", "r²SCAN+rVV10 relaxation in VASP, 6 runs (130 to 131 atoms): 403 to 1,788 s each on 16 vCPUs (AMD EPYC, Intel Xeon).", "r²SCAN response to a field in VASP, 4 runs (130 to 131 atoms): 883 to 1,765 s each on 16 vCPUs (AMD EPYC).", "r²SCAN+rVV10 force constants in VASP, 3 runs (130 to 131 atoms): 649 to 857 s each on 16 vCPUs (AMD EPYC, Intel Xeon).", "r²SCAN+rVV10 elastic constants in VASP, 6 runs (130 to 131 atoms): 666 to 2,318 s each on 16 vCPUs (AMD EPYC, Intel Xeon).", "HSE06 levels in VASP, 4 runs (130 to 131 atoms): 73 to 127 s each on 16 vCPUs (AMD EPYC, Intel Xeon).", "r²SCAN optical spectrum in VASP, 4 runs (130 to 131 atoms): 494 to 860 s each on 16 vCPUs (AMD EPYC, Intel Xeon).", "r²SCAN+rVV10 force constants in VASP, with no result: 322 s on 16 vCPUs (Intel Xeon)."]}